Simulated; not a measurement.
{"formula": "AmZn5", "space_group": "P6/mmm", "property": "relaxed structure and formation energy", "method": {"name": "r²SCAN", "program": "dft", "known_error": "On compounds of Pa to Cm in our tests, with or without rVV10, it missed over 50 measured formation enthalpies by 0.07 to 0.08 eV per atom and 147 volumes by 2.2% on average."}, "notes": ["DFT took every step of the relaxation. No distortion of lower symmetry was looked for, except any that an order of spins or orbitals brings, so the crystal may be unstable against one.", "The values with spin–orbit coupling rest on a further run, with no atom moved and the spins started along c. All the others leave it out. With Pa to Cm we haven't tested the coupling's effect on the formation energy against measurement, and it can differ much between functionals and between programs.", "The hull is built from a list of measured and predicted phases of these elements, in the same method. Most of those were relaxed by a learned potential and then loosely by DFT, which in a few left the potential's cell as it was.", "In our tests the cohesive energies of Th to Cm missed by up to 1 eV per atom.", "The density takes Am's mass number as 243.", "The states at the Fermi level are averaged over about 0.1 eV.", "A label such as Zn1 counts that element's sites, in the structure's order.", "Nearly all the compounds of Am from which the hull is built are copies of like elements' compounds, so a missing competing phase is likelier than usual.", "A partly filled 5f shell has several states in r²SCAN, and a calculation can end in one that is up to 0.1 eV per atom above the lowest, with another gap and another ranking of the magnetic orders. In our tests, r²SCAN's volumes for metals with moments on americium ran from 4 to 15% too large. In our tests against measurement, r²SCAN bound trivalent americium too weakly, by about 0.8 eV for each Am atom, and tetravalent by 0.4. So it can make americium divalent where it really isn't.", "The moments on americium are the spins alone, without the orbital moment. In trivalent americium, the usual kind, the orbital moment cancels the spin, so americium may really have no moment.", "Americium has no stable isotope, so this crystal is radioactive.", "DFT can miss strong correlation in the 5f bands of americium, so the real states at the Fermi level may be quite different.", "r²SCAN can give a metal moments that are too large, or that the real one lacks, and can choose the wrong order."], "caution": "Some of these results are doubtful; see the notes after them.", "structure": {"cell": {"a": 5.334, "c": 4.204}, "sites": [["Am", "1a", 0, 0, 0], ["Zn", "2c", "1/3", "2/3", 0], ["Zn", "3g", 0.5, 0, 0.5]], "relaxed_in": "r²SCAN", "before_relaxation": {"source": "a guess, made by putting other elements into another crystal's structure, with its cell estimated from like compounds, by learned potentials and a fit to DFT's volumes", "space_group": "P6/mmm", "cell": {"a": 5.33, "c": 4.192}, "sites": [["Am", "1a", 0, 0, 0], ["Zn", "2c", "1/3", "2/3", 0], ["Zn", "3g", 0.5, 0, 0.5]]}}, "values": {"formation_energy_eV_per_atom": -0.26, "energy_above_hull_meV_per_atom": 0, "cohesive_energy_eV_per_atom": 1.87, "band_gap_eV": 0.0, "states_at_fermi_level_per_eV_per_atom": 0.41, "unenhanced_sommerfeld_coefficient_mJ_per_K2_per_mol_of_atoms": 0.98, "density_g_per_cm3": 9.14, "volume_Å3_per_atom": 17.27, "magnetic_order": "antiferromagnetic", "kind_of_order_is_decided_in_this_method": true, "net_moment_μB_per_formula_unit": 0.0, "formation_energy_with_spin_orbit_eV_per_atom": -0.263, "band_gap_with_spin_orbit_eV": 0.0, "states_at_fermi_level_with_spin_orbit_per_eV_per_atom": 0.55, "dimensions_of_bonding": 3, "is_polar": false, "nearest_neighbours_Å": {"Zn–Zn": 2.61, "Am–Zn": 3.08}, "neighbours": {"Am": "18 Zn (6 at 3.08 and 12 at 3.40 Å)", "Zn1": "9 Zn (6 at 2.61 and 3 at 3.08 Å) and 3 Am at 3.08 Å", "Zn2": "8 Zn (4 at 2.61 and 4 at 2.67 Å) and 4 Am at 3.40 Å [icosahedron]"}, "lowest_mixture_of_other_formulas": [{"formula": "Am3Zn22", "space_group": "I4_1/amd", "share_of_atoms": 0.781, "formation_energy_eV_per_atom": -0.239, "structure_is_by_analogy": true}, {"formula": "AmZn2", "space_group": "Imma", "share_of_atoms": 0.219, "formation_energy_eV_per_atom": -0.293, "structure_is_by_analogy": true}], "energy_above_that_mixture_meV_per_atom": -9}, "notes_on_the_results": {"notes": ["The formation energy is relative to distorted double hcp Am (antiferromagnetic in r²SCAN, unlike the real metal) and hcp Zn.", "Another structure of this formula, one built by analogy with a form of BaZn₅, in space group Cmcm, lies 23 meV per atom above the crystal.", "The relaxed crystal is itself among the listed phases, one built by analogy with a form of NdZn₅.", "A non-collinear magnetic order, of which none was calculated, is likely to be lower.", "In its magnetic order, a distortion strains the crystal by up to 0.5% and shifts atoms by up to 0.02 Å, which is averaged out in the structure that is given."]}, "run_times": {"relaxation_and_ground_state": ["r²SCAN single point, 5 runs (spin-polarised): from 5 s (6 atoms, 150 k-points) to 20 s (6 atoms, 972 k-points) on 4 vCPUs (AMD EPYC), summing to 56 s.", "r²SCAN single point, 5 runs (12 atoms, spin-polarised): from 14 s (500 k-points) to 39 s (320 k-points, light settings) on 16 vCPUs, summing to 97 s.", "r²SCAN relaxation, 3 runs (spin-polarised): from 18 s (6 atoms, 441 k-points, 4 steps) to 44 s (12 atoms, 180 k-points, 6 steps) on 16 vCPUs, summing to 1.7 min.", "r²SCAN single point with band energies (12 atoms, 500 k-points, bands at 195 k-points, spin-polarised): 52 s on 16 vCPUs (Intel Xeon).", "r²SCAN single point with density of states (12 atoms, 128 k-points, 1,024-point k-mesh for the density of states, spin-polarised): 14 s on 16 vCPUs (AMD EPYC).", "r²SCAN+SOC single point with density of states (12 atoms, 128 k-points, 1,024-point k-mesh for the density of states): 3.1 min on 16 vCPUs (AMD EPYC).", "Together these used 2.1 vCPU-hours."]}}